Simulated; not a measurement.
{"formula": "Rb2SnSeS2", "space_group": "C2/m", "property": "spin–orbit splittings at the band edges", "method": {"name": "r²SCAN with spin–orbit coupling", "program": "dft", "known_error": "In our tests on 11 semiconductors with no atom heavier than tellurium, r²SCAN's split-off energies were typically 5% under the measured ones (in Carrier and Wei, arXiv:cond-mat/0403409), while its gaps are usually too narrow, and its spin splittings have had only one test against measurement (Sakano et al., arXiv:1205.3005)."}, "notes": ["The bands, and so the gap, were made self-consistent with spin–orbit coupling, with no atom moved.", "The crystal has an inversion, which with time reversal keeps every level twofold, so no band's spins are split.", "Coordinates of k are in the reciprocal axes of the conventional cell.", "The remaining notes are on the crystal's structure and ground state.", "The gap in r²SCAN+rVV10 is typically 20 to 30% too narrow, by our tests."], "values": {"r²SCAN_gap_without_the_coupling_eV": 2.46, "r²SCAN_gap_with_the_coupling_eV": 2.45, "valence_top_at": "zone-boundary point k = (1, 0, 0)", "conduction_bottom_at": "Γ", "valence_spin_splitting_meV": 0, "valence_spin_splitting_coefficient_α_eV_Å": 0, "conduction_spin_splitting_meV": 0, "conduction_spin_splitting_coefficient_α_eV_Å": 0}, "structure": {"cell": {"a": 13.99, "b": 7.031, "c": 10.018, "beta": 125.85}, "sites": [["Rb", "4i", 0.0781, 0, 0.3639], ["Rb", "4i", 0.3002, 0, 0.1711], ["Sn", "4i", 0.3748, 0, 0.8071], ["Se", "4i", 0.3858, 0, 0.5705], ["S", "4g", 0, 0.2415, 0], ["S", "4i", 0.1938, 0, 0.7711]], "relaxed_in": "r²SCAN+rVV10", "starting_structure": "a calculated one, made by putting other elements into a structure from the Materials Project or the Crystallography Open Database and relaxing it with the learned potential PET-OMat"}, "ground_state": {"method": "r²SCAN+rVV10", "program": "dft", "energy_above_hull_meV_per_atom": 0, "magnetic_order": "none"}, "notes_on_the_results": {"notes": ["Without the coupling, neither edge is a threefold level that lies clear of the other bands, so no split-off energy is given."]}, "run_times": {"this_property": ["r²SCAN single point, 2 runs (12 atoms): 11 s (30 k-points) and 30 s (108 k-points) on 4 vCPUs (Intel Xeon).", "r²SCAN single point with band energies (12 atoms, 30 k-points, bands at 73 k-points): 13 s on 16 vCPUs (Intel Xeon).", "r²SCAN single point with band energies (12 atoms, 30 k-points, bands at 10 k-points): 13 s on 4 vCPUs (Intel Xeon).", "r²SCAN+SOC single point with band energies (12 atoms, 30 k-points, with a search for the band edges over many further k-points): 33 s on 16 vCPUs (Intel Xeon).", "Together these used 16 vCPU-minutes."]}}